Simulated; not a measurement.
{"formula": "CmZnAl3", "space_group": "I4mm", "property": "relaxed structure and formation energy", "method": {"name": "r²SCAN", "program": "dft", "known_error": "On compounds of Pa to Cm in our tests, with or without rVV10, it missed over 50 measured formation enthalpies by 0.07 to 0.08 eV per atom and 147 volumes by 2.2% on average."}, "notes": ["DFT took every step of the relaxation. No distortion of lower symmetry was looked for, except any that an order of spins or orbitals brings, so the crystal may be unstable against one.", "The values with spin–orbit coupling rest on a further run, with no atom moved and the spins started along c. All the others leave it out. With Pa to Cm we haven't tested the coupling's effect on the formation energy against measurement, and it can differ much between functionals and between programs.", "The hull is built from a list of measured and predicted phases of these elements, in the same method. Most of those were relaxed by a learned potential and then loosely by DFT, which in a few left the potential's cell as it was.", "In our tests the cohesive energies of Th to Cm missed by up to 1 eV per atom.", "The density takes Cm's mass number as 247.", "The states at the Fermi level are averaged over about 0.1 eV.", "A label such as Al1 counts that element's sites, in the structure's order.", "Our list of phases has no other structure of this formula, so none was compared.", "Nearly all the compounds of Cm from which the hull is built are copies of like elements' compounds, so a missing competing phase is likelier than usual.", "Curium has no stable isotope, so this crystal is radioactive.", "r²SCAN can choose the wrong magnetic order in a metal."], "structure": {"cell": {"a": 4.168, "c": 10.996}, "sites": [["Cm", "2a", 0, 0, 0], ["Zn", "2a", 0, 0, 0.3872], ["Al", "2a", 0, 0, 0.6067], ["Al", "4b", 0, 0.5, 0.2541]], "relaxed_in": "r²SCAN", "before_relaxation": {"source": "a guess, made by putting other elements into another crystal's structure, with its cell estimated from like compounds, by learned potentials and a fit to DFT's volumes", "space_group": "I4mm", "cell": {"a": 4.248, "c": 10.565}, "sites": [["Cm", "2a", 0, 0, 0], ["Zn", "2a", 0, 0, 0.3866], ["Al", "2a", 0, 0, 0.6082], ["Al", "4b", 0, 0.5, 0.2535]]}}, "values": {"formation_energy_eV_per_atom": -0.362, "energy_above_hull_meV_per_atom": 10, "cohesive_energy_eV_per_atom": 3.57, "band_gap_eV": 0.0, "states_at_fermi_level_per_eV_per_atom": 0.35, "unenhanced_sommerfeld_coefficient_mJ_per_K2_per_mol_of_atoms": 0.82, "density_g_per_cm3": 6.84, "volume_Å3_per_atom": 19.1, "magnetic_order": "antiferromagnetic", "kind_of_order_is_decided_in_this_method": true, "net_moment_μB_per_formula_unit": 0.0, "formation_energy_with_spin_orbit_eV_per_atom": -0.357, "band_gap_with_spin_orbit_eV": 0.0, "states_at_fermi_level_with_spin_orbit_per_eV_per_atom": 0.34, "dimensions_of_bonding": 3, "is_polar": true, "nearest_neighbours_Å": {"Zn–Al": 2.41, "Cm–Al": 3.17}, "neighbours": {"Cm": "12 Al (4 at 3.17, 4 at 3.41 and 4 at 3.49 Å) and 4 Zn at 3.20 Å", "Zn": "5 Al (1 at 2.41 and 4 at 2.55 Å) and 4 Cm at 3.20 Å", "Al1": "1 Zn at 2.41 Å, 4 Al at 2.64 Å and 4 Cm at 3.17 Å", "Al2": "2 Zn at 2.55 Å, 6 Al (2 at 2.64 and 4 at 2.95 Å) and 4 Cm (2 at 3.41 and 2 at 3.49 Å) [distorted cuboctahedron]"}, "lowest_mixture_of_other_formulas": [{"formula": "CmZn2Al2", "space_group": "I4/mmm", "share_of_atoms": 0.5, "formation_energy_eV_per_atom": -0.418, "structure_is_by_analogy": true}, {"formula": "CmAl3", "space_group": "P6_3/mmc", "share_of_atoms": 0.4, "formation_energy_eV_per_atom": -0.409, "structure_is_by_analogy": true}, {"formula": "Al", "share_of_atoms": 0.1}], "energy_above_that_mixture_meV_per_atom": 10}, "notes_on_the_results": {"notes": ["The formation energy is relative to antiferromagnetic distorted double hcp Cm, hcp Zn and fcc Al.", "The relaxed crystal is itself among the listed phases, one built by analogy with a form of NdZnAl₃."]}, "run_times": {"relaxation_and_ground_state": ["r²SCAN single point, 8 runs (spin-polarised): from 15 s (5 atoms, 400 k-points, light settings) to 1.7 min (10 atoms, 432 k-points) on 4 vCPUs, summing to 5.2 min.", "r²SCAN single point (10 atoms, 288 k-points, spin-polarised, light settings): 21 s on 16 vCPUs (Intel Xeon).", "r²SCAN relaxation (5 atoms, 400 k-points, spin-polarised, 5 steps): 55 s on 4 vCPUs (Intel Xeon).", "r²SCAN relaxation (10 atoms, 196 k-points, spin-polarised, 4 steps): 24 s on 16 vCPUs (Intel Xeon).", "r²SCAN single point with band energies (10 atoms, 432 k-points, bands at 115 k-points, spin-polarised): 43 s on 16 vCPUs (Intel Xeon).", "r²SCAN single point with density of states (10 atoms, 147 k-points, 1,176-point k-mesh for the density of states, spin-polarised): 80 s on 16 vCPUs (Intel Xeon).", "r²SCAN+SOC single point with density of states (10 atoms, 147 k-points, 1,176-point k-mesh for the density of states): 80 s on 16 vCPUs (Intel Xeon).", "Together these used 91 vCPU-minutes."]}}